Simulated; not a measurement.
{"material": "amorphous Fe₆₀Co₂₀B₁₄Si₆", "nominal_atomic_percent": {"B": 14.0, "Co": 20.0, "Fe": 60.0, "Si": 6.0}, "how_its_cells_were_made": "The learned potential PET-OMat-S 1.0 cooled 4 melts of about 100 atoms (starting temperature 2500 to 2800 K) at 68 to 76 K/ps, with its pressure corrected to DFT's, to 45% of their starting temperature, and then to 300 K in a few ps. VASP, in r²SCAN at one k-point, with collinear spin from a ferromagnetic start, then relaxed each glass's atoms and volume at 0 K. So fast a quench leaves more disorder than a real glass has, and the composition may really crystallise or unmix.", "cell": "Number 1 of 4. One cell's values scatter about the glass's.", "atoms_in_the_cell": {"B": 14, "Co": 20, "Fe": 60, "Si": 6}, "structure": {"method": "A learned potential's quench, relaxed in r²SCAN by VASP.", "cubic_cell_side_angstrom": 10.259, "positions_angstrom": {"B": [[5.54, 0.63, 0.26], [6.19, 7.66, 9.94], [2.72, 7.78, 4.04], [6.34, 3.76, 1.8], [0.88, 2.46, 3.99], [10.25, 7.09, 6.63], [0.3, 3.55, 7.93], [9.4, 8.81, 3.63], [6.2, 7.2, 6.61], [5.86, 1.85, 6.99], [0.61, 9.64, 8.71], [3.83, 1.15, 2.89], [0.4, 9.56, 2.56], [0.27, 5.71, 2.63]], "Co": [[8.87, 3.82, 7.02], [4.34, 6.99, 4.98], [1.82, 7.17, 5.72], [5.69, 5.31, 6.14], [6.51, 3.01, 5.41], [1.23, 9.08, 4.27], [0.56, 2.32, 6.23], [4.52, 4.69, 1.84], [7.67, 3.63, 3.26], [6.63, 3.55, 7.73], [3.81, 9.42, 3.54], [2.32, 3.54, 7.92], [2.78, 1.37, 6.91], [7.26, 7.14, 4.87], [7.15, 0.58, 6.05], [2.24, 3.59, 5.09], [5.6, 8.87, 5.69], [9.42, 2.22, 2.8], [9.72, 5.72, 0.62], [10.12, 4.26, 4.23]], "Fe": [[4.48, 4.62, 8.24], [3.84, 6.77, 2.53], [2.69, 10.08, 8.7], [7.06, 9.44, 0.34], [2.85, 3.09, 2.78], [2.43, 1.13, 4.65], [0.97, 10.02, 6.6], [8.5, 3.79, 0.99], [1.98, 5.74, 3.78], [8.26, 6.48, 7.04], [2.22, 1.93, 0.21], [4.53, 6.22, 10.18], [8.66, 2.59, 9.09], [7.44, 9.44, 4.16], [3.16, 5.45, 6.43], [8.81, 10.2, 2.0], [5.79, 0.17, 2.43], [4.96, 0.91, 4.94], [9.47, 8.38, 8.02], [1.94, 5.87, 1.15], [6.14, 5.52, 3.44], [1.61, 7.91, 7.83], [0.69, 1.5, 8.65], [5.3, 2.74, 3.38], [4.21, 7.54, 7.67], [0.73, 3.77, 2.0], [10.1, 7.66, 2.06], [9.01, 10.26, 9.63], [6.78, 1.02, 8.75], [8.47, 5.74, 2.76], [7.0, 8.81, 7.86], [9.86, 6.81, 4.5], [8.29, 7.39, 9.79], [10.23, 5.79, 8.48], [6.07, 3.82, 9.99], [3.54, 0.08, 0.98], [2.89, 8.03, 10.1], [4.71, 2.26, 1.15], [5.01, 8.34, 1.23], [9.05, 0.69, 7.27], [2.38, 5.86, 8.93], [4.84, 0.11, 7.26], [0.64, 5.08, 6.3], [7.99, 4.93, 5.2], [9.08, 8.78, 5.75], [4.31, 3.06, 6.33], [0.75, 3.85, 9.89], [9.89, 0.52, 4.48], [0.53, 7.79, 10.02], [6.78, 5.87, 0.94], [1.47, 1.03, 2.51], [3.16, 9.19, 5.91], [6.27, 6.24, 8.46], [0.99, 10.0, 0.51], [2.14, 8.45, 2.07], [4.4, 1.94, 8.99], [7.34, 1.37, 3.67], [7.65, 7.95, 2.18], [4.93, 9.32, 9.31], [7.26, 1.73, 1.07]], "Si": [[5.67, 8.06, 3.44], [8.1, 4.97, 9.14], [3.28, 3.99, 0.01], [10.03, 1.83, 0.67], [8.76, 2.48, 5.16], [4.14, 4.68, 4.31]]}}, "density": {"method": "The volume that VASP's r²SCAN gave after the learned potential's quench.", "known_error": "Against 31 measured amorphous metals it was 3% high on average, and its root-mean-square error in a change was 9%.", "g_per_cm3": 7.46}}